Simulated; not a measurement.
{"material": "GaN with Er on 25% of the cation sites, stress-free", "wanted": "its permittivity, stiffness and piezoelectric constants", "series": ["GaN with 12 X on cation sites, in a cell of 48 formula units, stress-free: the element X changes", "GaN with n Er on cation sites, in a cell of 48 formula units, stress-free: the number n changes"], "method": "Plane-wave PAW DFT in our DFT code, at 0 K, in a neutral periodic cell of 48 formula units, Ga36Er12N48, with a smooth cutoff centred at 570 eV (510 in HSE06). Structures were searched with the learned potential PET-MAD, and relaxed on the forces of r²SCAN+rVV10. The cations are in one fixed quasi-random arrangement. The cell's a and c are relaxed, and it keeps its hexagonal shape. The 4f shell of Er is held in the core. Values in r²SCAN, PBEsol, LDA and HSE06 are each relaxed again in that functional, on its own lattice. Gaps are between the last filled and the first empty level on four k-points that include Γ, after a search for lower electronic states. Optical permittivities and Born charges are by perturbation theory, on k-points that our DFT code refines. The ions' harmonic response, the stiffness and the Berry phases are by finite differences on a shifted 2×2×2 k-mesh, and in HSE06 on those four points.", "definitions": "Permittivities are relative and at fixed strain, stiffnesses are at fixed field, and piezoelectric constants are the proper ones. All are those of one domain, with no part from moving walls, hopping defects or a change of phase. Axis 3 is c, from a cation to the anion that it bonds along c, and the tensors are averaged about it. d33f = e33/C33 and e31f = e31 − e33·C13/C33 are a clamped film's, kt² = e33²/(e33² + ε₀·ε33·C33), and the sound speed is the longitudinal one at open circuit. The effective polar frequency is that at which one vibration with all the Born charges' strength would give the ions' part of the permittivity. The shifts are means along axis 3, for a field or a strain along it, and linearity is tested only there. Coordinations are Hoppe's effective ones.", "known_errors": ["Mean errors of r²SCAN+rVV10 against measurements at room temperature, with marks that were set beforehand: undoped wurtzites' stiffness, 5% on 15 values (mark 10%); undoped wurtzites' piezoelectric constants, 17% on 6 values (mark 20%); undoped wurtzites' static permittivity, 8% on 5 values (mark 15%); d33 in wurtzite alloys other than AlScN, 57% on 4 values (mark 30%), which misses; their gain in d33, 37% on 6 changes with doping (mark 50%); wurtzites' optical permittivity, 12% on 11 values (mark 10%) and 37% on 5 changes with doping (mark 50%), which misses.", "For GaN alone, the sizes were off by these amounts: static permittivity +0 to +1% (2 values); stiffness −2 to +5% (5 values); optical permittivity +1% (1 value).", "Most alloys' measured values are films' or resonators', and laboratories differ by up to about half, so that error may not all be the method's. Strained films, GaN's piezoelectric constants and hosts other than AlN, GaN and ZnO weren't checked against measurements.", "Against denser k-meshes, in three alloys, the semilocal permittivities, stiffnesses and e33 moved by 0.2% at most, and the shears' e by under 2%.", "In 8 polar cells VASP, along our DFT code's patterns of shifts, differed on average by 12.6% in the ions' part of ε33, 1.2% in e33 and 0.3% in C33.", "In 12 nitride alloys, the standard deviation between two or three quasi-random arrangements was 0 to 8% in e33, 1 to 12% in d33f and 0 to 5% in ε33."], "phases": {"wurtzite": {"static_permittivity_33": {"r²SCAN+rVV10": 12.97, "r²SCAN": 13.05, "PBEsol": 13.68, "LDA": 13.24, "HSE06": 12.71}, "static_permittivity_11": {"r²SCAN+rVV10": 10.69, "r²SCAN": 10.76, "PBEsol": 11.26, "LDA": 10.91, "HSE06": 10.36}, "optical_permittivity_33": {"r²SCAN+rVV10": 5.94, "r²SCAN": 5.92, "PBEsol": 6.49, "LDA": 6.34, "HSE06": 5.55}, "optical_permittivity_11": {"r²SCAN+rVV10": 5.85, "r²SCAN": 5.82, "PBEsol": 6.36, "LDA": 6.24, "HSE06": 5.46}, "e33_C_per_m2": {"r²SCAN+rVV10": 1.58, "r²SCAN": 1.5, "PBEsol": 1.56, "LDA": 1.64, "HSE06": 1.53}, "e31_C_per_m2": {"r²SCAN+rVV10": -0.61, "r²SCAN": -0.57, "PBEsol": -0.58, "LDA": -0.62, "HSE06": -0.57}, "e15_C_per_m2": {"r²SCAN+rVV10": -0.32, "r²SCAN": -0.29, "PBEsol": -0.3, "LDA": -0.33, "HSE06": -0.3}, "d33_pm_per_V": {"r²SCAN+rVV10": 10.5, "r²SCAN": 9.8, "PBEsol": 11.1, "LDA": 11.2, "HSE06": 9.9}, "d31_pm_per_V": {"r²SCAN+rVV10": -4.6, "r²SCAN": -4.3, "PBEsol": -4.8, "LDA": -4.9, "HSE06": -4.3}, "d15_pm_per_V": {"r²SCAN+rVV10": -4.5, "r²SCAN": -4.1, "PBEsol": -4.4, "LDA": -4.6, "HSE06": -4.0}, "d33f_pm_per_V": {"r²SCAN+rVV10": 6.22, "r²SCAN": 5.93, "PBEsol": 6.54, "LDA": 6.48, "HSE06": 6.05}, "e31f_C_per_m2": {"r²SCAN+rVV10": -1.34, "r²SCAN": -1.24, "PBEsol": -1.32, "LDA": -1.41, "HSE06": -1.26}, "thickness_coupling_kt2_percent": {"r²SCAN+rVV10": 7.9, "r²SCAN": 7.1, "PBEsol": 7.8, "LDA": 8.3, "HSE06": 7.6}, "C33_GPa": {"r²SCAN+rVV10": 254, "r²SCAN": 252, "PBEsol": 239, "LDA": 253, "HSE06": 253}, "C11_GPa": {"r²SCAN+rVV10": 268, "r²SCAN": 266, "PBEsol": 255, "LDA": 271, "HSE06": 271}, "C12_GPa": {"r²SCAN+rVV10": 134, "r²SCAN": 129, "PBEsol": 127, "LDA": 137, "HSE06": 129}, "C13_GPa": {"r²SCAN+rVV10": 118, "r²SCAN": 114, "PBEsol": 113, "LDA": 122, "HSE06": 114}, "C44_GPa": {"r²SCAN+rVV10": 72, "r²SCAN": 73, "PBEsol": 68, "LDA": 71, "HSE06": 75}, "sound_speed_along_c_km_per_s": {"r²SCAN+rVV10": 6.23, "r²SCAN": 6.21, "PBEsol": 6.04, "LDA": 6.15, "HSE06": 6.24}, "gap_eV": {"r²SCAN+rVV10": 2.31, "r²SCAN": 2.31, "PBEsol": 1.87, "LDA": 2.06, "HSE06": 3.08}, "lattice_constants_A": {"r²SCAN+rVV10": [3.33, 5.26], "r²SCAN": [3.338, 5.276], "PBEsol": [3.332, 5.265], "LDA": [3.301, 5.216], "HSE06": [3.341, 5.273]}, "what_explains_them_in_r²SCAN+rVV10": {"c_over_a": 1.58, "mean_u": 0.3855, "least_and_most_buckling_of_a_column_A": [0.32, 0.71], "volume_per_cation_site_A3": 25.26, "density_g_per_cm3": 7.108, "by_element": {"Ga": {"coordination": 4.0, "bond_A": 1.963, "bader_charge_e": 1.63, "born_charge_11_33_e": [2.7, 2.78], "shift_against_N_pm_per_MV_per_cm": 0.27, "shift_against_N_pm_per_percent_of_strain": 0.77}, "Er": {"coordination": 4.0, "bond_A": 2.207, "bader_charge_e": 1.92, "born_charge_11_33_e": [3.0, 3.35], "shift_against_N_pm_per_MV_per_cm": 0.49, "shift_against_N_pm_per_percent_of_strain": 2.65}, "N": {"coordination": 3.7, "bond_A": 1.996, "bader_charge_e": -1.7, "born_charge_11_33_e": [-2.77, -2.92]}}, "largest_shear_stress_that_the_held_shape_leaves_GPa": 1.0, "effective_polar_frequency_11_33_per_cm": [509, 444], "ions'_part_of_the_permittivity_33": {"linear": 7.04, "between fields of ±1 MV/cm": 7.04}, "with_the_ions_clamped": {"e33_C_per_m2": -0.82, "C33_GPa": 370}, "ions'_part_of_e33_C_per_m2": {"linear": 2.4, "between strains of ±0.5%": 2.4}}}}, "changes": {"from": "GaN, stress-free", "the wurtzite phase's static permittivity along c": {"r²SCAN+rVV10": 2.43, "r²SCAN": 2.42, "PBEsol": 2.49, "LDA": 2.54, "HSE06": 2.43, "methods_agree_on_the_sign": "yes"}, "the wurtzite phase's e33, in C/m²": {"r²SCAN+rVV10": 0.79, "r²SCAN": 0.77, "PBEsol": 0.81, "LDA": 0.83, "HSE06": 0.76, "methods_agree_on_the_sign": "yes"}, "the wurtzite phase's d33 with its plane clamped, in pm/V": {"r²SCAN+rVV10": 4.26, "r²SCAN": 4.11, "PBEsol": 4.58, "LDA": 4.5, "HSE06": 4.13, "methods_agree_on_the_sign": "yes"}, "the wurtzite phase's thickness coupling kt², in %": {"r²SCAN+rVV10": 6.3, "r²SCAN": 5.7, "PBEsol": 6.3, "LDA": 6.6, "HSE06": 6.0, "methods_agree_on_the_sign": "yes"}, "the wurtzite phase's C33, in GPa": {"r²SCAN+rVV10": -150, "r²SCAN": -147, "PBEsol": -143, "LDA": -156, "HSE06": -148, "methods_agree_on_the_sign": "yes"}}, "r²SCAN+rVV10_structure_of_the_wurtzite_phase": {"cell_A": [[9.99, 0.0, 0.0], [0.0, 11.535, 0.0], [0.0, 0.0, 10.521]], "fractional_positions": {"Ga": "0.9999 0.0063 0.9978; 0.1606 0.2522 0.0020; 0.9977 0.1626 0.2507; 0.1606 0.4117 0.2455; 0.9907 0.0019 0.5026; 0.1468 0.2550 0.5007; 0.9919 0.1702 0.7512; 0.1553 0.4161 0.7529; 0.9989 0.4980 0.9961; 0.0031 0.6728 0.2548; 0.1516 0.9211 0.2607; 0.9916 0.4977 0.5045; 0.1517 0.7537 0.5068; 0.9865 0.6629 0.7446; 0.1562 0.9204 0.7459; 0.3277 0.1769 0.2672; 0.5064 0.4070 0.2614; 0.5127 0.2471 0.4998; 0.3322 0.4958 0.0085; 0.5014 0.7481 0.9948; 0.5115 0.9231 0.2598; 0.5141 0.7502 0.5069; 0.5063 0.9116 0.7443; 0.8368 0.2470 0.9978; 0.6721 0.1591 0.2616; 0.6777 0.9958 0.5051; 0.8338 0.2494 0.5059; 0.6780 0.1626 0.7455; 0.8397 0.4170 0.7539; 0.6658 0.5032 0.9974; 0.8371 0.7466 0.9967; 0.8407 0.9200 0.2537; 0.6807 0.5022 0.5080; 0.8341 0.7506 0.5026; 0.6805 0.6722 0.7529; 0.8434 0.9144 0.7468", "Er": "0.1437 0.7523 0.9917; 0.3311 0.9991 0.0160; 0.5066 0.2578 0.0100; 0.3333 0.9941 0.4776; 0.3237 0.1627 0.7359; 0.5089 0.4174 0.7369; 0.3316 0.6735 0.2425; 0.3239 0.4927 0.4815; 0.3314 0.6709 0.7429; 0.6776 0.9916 0.9922; 0.8414 0.4120 0.2438; 0.6706 0.6731 0.2420", "N": "0.9997 0.0043 0.1876; 0.1602 0.2474 0.1915; 0.9931 0.1633 0.4384; 0.1337 0.4083 0.4282; 0.9967 0.0082 0.6881; 0.1388 0.2599 0.6850; 0.9989 0.1696 0.9393; 0.1641 0.4165 0.9430; 0.0201 0.5157 0.1801; 0.1521 0.7663 0.1989; 0.9953 0.6622 0.4427; 0.1380 0.9104 0.4430; 0.9980 0.5006 0.6911; 0.1398 0.7576 0.6955; 0.9739 0.6491 0.9265; 0.1541 0.9322 0.9293; 0.3307 0.0056 0.2359; 0.5030 0.2414 0.2203; 0.3270 0.1911 0.4558; 0.5246 0.4116 0.4509; 0.3325 0.9756 0.6900; 0.5185 0.2344 0.6840; 0.3224 0.1771 0.9457; 0.4988 0.4355 0.9430; 0.3358 0.4781 0.2045; 0.5005 0.7757 0.1775; 0.3318 0.6870 0.4611; 0.5280 0.9067 0.4421; 0.3134 0.4893 0.6869; 0.5246 0.7515 0.6898; 0.3363 0.6600 0.9633; 0.4970 0.9022 0.9266; 0.6725 0.0002 0.2033; 0.8321 0.2299 0.1845; 0.6745 0.1603 0.4473; 0.8328 0.4131 0.4531; 0.6759 0.9964 0.6949; 0.8335 0.2529 0.6918; 0.6823 0.1713 0.9287; 0.8328 0.4133 0.9471; 0.6526 0.4908 0.1824; 0.8540 0.7619 0.1828; 0.6728 0.6632 0.4505; 0.8358 0.9138 0.4412; 0.6931 0.5132 0.6935; 0.8357 0.7546 0.6873; 0.6698 0.6689 0.9459; 0.8596 0.9035 0.9313"}}, "run_times": ["one phase's search with PET-MAD, and its r²SCAN+rVV10 relaxations in our DFT code (96 atoms): 182 s on 4 vCPUs (AMD EPYC).", "one phase's search with PET-MAD, and its r²SCAN+rVV10 relaxations in our DFT code (96 atoms): 135 s on 8 vCPUs (AMD EPYC).", "r²SCAN+rVV10 relaxations and responses to fields and strains, for 1 phase, in our DFT code (96 atoms): 143 s on one H200.", "the phases relaxed again in r²SCAN, in our DFT code, with steps from PET-MAD (96 atoms): 58 s on 4 vCPUs (AMD EPYC).", "r²SCAN relaxations and responses to fields and strains, for 1 phase, in our DFT code (96 atoms): 96 s on one H100.", "the phases relaxed again in PBEsol, in our DFT code, with steps from PET-MAD (96 atoms): 42 s on 4 vCPUs (AMD EPYC).", "PBEsol relaxations and responses to fields and strains, for 1 phase, in our DFT code (96 atoms): 81 s on one H200.", "the phases relaxed again in LDA, in our DFT code, with steps from PET-MAD (96 atoms): 54 s on 4 vCPUs (AMD EPYC).", "LDA relaxations and responses to fields and strains, for 1 phase, in our DFT code (96 atoms): 71 s on one H200.", "HSE06 relaxations and responses to fields and strains, for 1 phase, in our DFT code (96 atoms): 268 s on one H200."]}